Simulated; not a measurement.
{"formula": "Y3CuGeS7", "space_group": "P6_3", "property": "infrared spectrum", "method": {"name": "r²SCAN, from the harmonic vibrations at Γ and the Born charges", "program": "dft", "known_error": "In our tests of r²SCAN on 200 measured infrared and Raman lines of 41 crystals, half of the frequencies were within 1.6% and nine in ten within 7%, soft ones worst, but no intensity was compared with a measurement."}, "notes": ["By symmetry, the optical modes are 12E2, seen in Raman spectra alone; 11A + 11E1, seen in both Raman and infrared spectra; and 12B, seen in neither.", "Only a few kinds of bond are examined in naming a mode's motion, so it may also stretch others.", "The lines are at their harmonic, transverse frequencies. Stability away from Γ wasn't calculated. Intensities are areas, averaged over directions and for a mole of the formula as it's written. A relative one has the largest as 100, and is null where symmetry forbids the line. Brackets give the direction of the field that is absorbed. Only the main shares of the kinetic energy are given.", "The remaining notes are on the crystal's structure and ground state.", "r²SCAN puts Cu's and Ag's filled d levels too high, so such a compound's gap is typically 0.6 to 1.1 eV too narrow, and can close."], "structure": {"cell": {"a": 9.844, "c": 5.855}, "sites": [["Y", "6c", 0.1359, 0.3582, 0], ["Cu", "2a", 0, 0, 0.0673], ["Ge", "2b", "1/3", "2/3", 0.4185], ["S", "2b", "1/3", "2/3", 0.7929], ["S", "6c", 0.0987, 0.577, 0.2593], ["S", "6c", 0.1013, 0.2581, 0.5462]], "relaxed_in": "r²SCAN", "starting_structure": "a calculated one from the Materials Project"}, "values": {"infrared_active_lines": 22, "strongest_line_cm-1": 247, "its_intensity_km_per_mol": 2156, "total_intensity_km_per_mol": 5092, "highest_polar_longitudinal_frequency_cm-1": 436, "lines": [{"frequency_cm-1": 57, "symmetry": "A (∥ c)", "relative_intensity": 0, "raman_active": true, "kinetic_energy": "Y 67%, S 22%"}, {"frequency_cm-1": 74, "symmetry": "A (∥ c)", "relative_intensity": 1, "raman_active": true, "kinetic_energy": "Cu 72%, Y 20%"}, {"frequency_cm-1": 85, "symmetry": "B", "relative_intensity": null, "raman_active": false, "kinetic_energy": "Cu 98%"}, {"frequency_cm-1": 93, "symmetry": "E2", "relative_intensity": null, "raman_active": true, "kinetic_energy": "Y 54%, S 24%"}, {"frequency_cm-1": 97, "symmetry": "E1 (⊥ c)", "relative_intensity": 0, "raman_active": true, "kinetic_energy": "Y 78%"}, {"frequency_cm-1": 102, "symmetry": "B", "relative_intensity": null, "raman_active": false, "kinetic_energy": "Y 52%, Ge 26%, S 22%"}, {"frequency_cm-1": 102, "symmetry": "E2", "relative_intensity": null, "raman_active": true, "kinetic_energy": "Y 54%, S 20%, Ge 16%"}, {"frequency_cm-1": 107, "symmetry": "B", "relative_intensity": null, "raman_active": false, "kinetic_energy": "Y 89%"}, {"frequency_cm-1": 115, "symmetry": "E1 (⊥ c)", "relative_intensity": 1, "raman_active": true, "kinetic_energy": "S 29%, Ge 28%, Cu 25%"}, {"frequency_cm-1": 120, "symmetry": "E2", "relative_intensity": null, "raman_active": true, "kinetic_energy": "Cu 43%, Y 32%, S 25%"}, {"frequency_cm-1": 124, "symmetry": "E2", "relative_intensity": null, "raman_active": true, "kinetic_energy": "Y 71%, Ge 18%"}, {"frequency_cm-1": 125, "symmetry": "E1 (⊥ c)", "relative_intensity": 8, "raman_active": true, "kinetic_energy": "Y 49%, Cu 23%, S 17%"}, {"frequency_cm-1": 139, "symmetry": "E2", "relative_intensity": null, "raman_active": true, "kinetic_energy": "Y 51%, S 26%, Ge 17%"}, {"frequency_cm-1": 141, "symmetry": "A (∥ c)", "relative_intensity": 1, "raman_active": true, "kinetic_energy": "S 45%, Ge 30%, Y 24%"}, {"frequency_cm-1": 145, "symmetry": "E1 (⊥ c)", "relative_intensity": 9, "raman_active": true, "kinetic_energy": "Y 57%, S 33%"}, {"frequency_cm-1": 165, "symmetry": "B", "relative_intensity": null, "raman_active": false, "kinetic_energy": "Y 87%"}, {"frequency_cm-1": 172, "symmetry": "A (∥ c)", "relative_intensity": 32, "raman_active": true, "kinetic_energy": "S 52%, Y 41%"}, {"frequency_cm-1": 173, "symmetry": "B", "relative_intensity": null, "raman_active": false, "kinetic_energy": "Y 52%, Ge 26%, S 22%"}, {"frequency_cm-1": 185, "symmetry": "E1 (⊥ c)", "relative_intensity": 5, "raman_active": true, "kinetic_energy": "S 71%, Y 23%"}, {"frequency_cm-1": 192, "symmetry": "E2", "relative_intensity": null, "raman_active": true, "kinetic_energy": "S 87%"}, {"frequency_cm-1": 199, "symmetry": "B", "relative_intensity": null, "raman_active": false, "kinetic_energy": "S 91%"}, {"frequency_cm-1": 203, "symmetry": "A (∥ c)", "relative_intensity": 7, "raman_active": true, "kinetic_energy": "Y 76%, S 22%"}, {"frequency_cm-1": 205, "symmetry": "E1 (⊥ c)", "relative_intensity": 3, "raman_active": true, "kinetic_energy": "S 91%"}, {"frequency_cm-1": 214, "symmetry": "A (∥ c)", "relative_intensity": 2, "raman_active": true, "kinetic_energy": "S 83%"}, {"frequency_cm-1": 217, "symmetry": "E2", "relative_intensity": null, "raman_active": true, "kinetic_energy": "S 94%"}, {"frequency_cm-1": 222, "symmetry": "E1 (⊥ c)", "relative_intensity": 12, "raman_active": true, "kinetic_energy": "S 89%"}, {"frequency_cm-1": 226, "symmetry": "E2", "relative_intensity": null, "raman_active": true, "kinetic_energy": "S 91%"}, {"frequency_cm-1": 239, "symmetry": "A (∥ c)", "relative_intensity": 7, "raman_active": true, "kinetic_energy": "S 83%"}, {"frequency_cm-1": 242, "symmetry": "B", "relative_intensity": null, "raman_active": false, "kinetic_energy": "S 94%"}, {"frequency_cm-1": 247, "symmetry": "E1 (⊥ c)", "relative_intensity": 100, "raman_active": true, "kinetic_energy": "S 78%"}, {"frequency_cm-1": 255, "symmetry": "A (∥ c)", "relative_intensity": 10, "raman_active": true, "kinetic_energy": "S 82%"}, {"frequency_cm-1": 256, "symmetry": "B", "relative_intensity": null, "raman_active": false, "kinetic_energy": "S 90%"}, {"frequency_cm-1": 256, "symmetry": "E2", "relative_intensity": null, "raman_active": true, "kinetic_energy": "S 89%"}, {"frequency_cm-1": 282, "symmetry": "B", "relative_intensity": null, "raman_active": false, "kinetic_energy": "S 90%"}, {"frequency_cm-1": 284, "symmetry": "E2", "relative_intensity": null, "raman_active": true, "kinetic_energy": "S 90%"}, {"frequency_cm-1": 296, "symmetry": "E1 (⊥ c)", "relative_intensity": 3, "raman_active": true, "kinetic_energy": "S 97%"}, {"frequency_cm-1": 312, "symmetry": "B", "relative_intensity": null, "raman_active": false, "kinetic_energy": "S 99%", "motion": "stretches Cu–S"}, {"frequency_cm-1": 324, "symmetry": "A (∥ c)", "relative_intensity": 3, "raman_active": true, "kinetic_energy": "S 98%", "motion": "stretches Cu–S"}, {"frequency_cm-1": 332, "symmetry": "E2", "relative_intensity": null, "raman_active": true, "kinetic_energy": "S 75%, Cu 23%", "motion": "stretches Cu–S"}, {"frequency_cm-1": 333, "symmetry": "E1 (⊥ c)", "relative_intensity": 1, "raman_active": true, "kinetic_energy": "S 74%, Cu 25%", "motion": "stretches Cu–S"}, {"frequency_cm-1": 369, "symmetry": "A (∥ c)", "relative_intensity": 0, "raman_active": true, "kinetic_energy": "S 100%", "motion": "stretches Ge–S"}, {"frequency_cm-1": 370, "symmetry": "B", "relative_intensity": null, "raman_active": false, "kinetic_energy": "S 99%", "motion": "stretches Ge–S"}, {"frequency_cm-1": 386, "symmetry": "E1 (⊥ c)", "relative_intensity": 18, "raman_active": true, "kinetic_energy": "S 72%, Ge 27%", "motion": "stretches Ge–S"}, {"frequency_cm-1": 399, "symmetry": "E2", "relative_intensity": null, "raman_active": true, "kinetic_energy": "S 70%, Ge 29%", "motion": "stretches Ge–S"}, {"frequency_cm-1": 425, "symmetry": "B", "relative_intensity": null, "raman_active": false, "kinetic_energy": "S 71%, Ge 29%", "motion": "stretches Ge–S"}, {"frequency_cm-1": 425, "symmetry": "A (∥ c)", "relative_intensity": 11, "raman_active": true, "kinetic_energy": "S 73%, Ge 27%", "motion": "stretches Ge–S"}]}, "ground_state": {"method": "r²SCAN", "program": "dft", "energy_above_hull_meV_per_atom": 0, "magnetic_order": "none"}, "notes_on_the_results": {"notes": ["The Born charges, as means over directions and each element's atoms, are 3.99 for Y, 0.25 for Cu, 2.93 for Ge and −2.16 for S. A line's dipole needn't follow from the mean Born charges, since their principal values run from 3.23 to 4.89 for Y and from −2.78 to −1.51 for S."]}, "run_times": {"this_property": ["r²SCAN DFPT Γ-point phonons, permittivity and Born charges with their ground state (24 atoms, 45 k-points, further k-points of its own for the field's response): 2.0 min on 16 vCPUs (AMD EPYC)."]}}